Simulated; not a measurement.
{"formula": "SrPtZn2", "space_group": "R-3m", "property": "orbital make-up of the electronic states", "method": {"name": "r²SCAN, with Löwdin's projections of the states", "program": "our DFT code", "known_error": "In our tests on 61 crystals, our DFT code and VASP agreed within 0.05 eV on a centre and 1 point on a share nine times in ten, but another choice of orbitals often changes a share by 10 to 60% of itself, and typically moves a centre by 0.1 eV, or by 0.3 for an early metal's d and 0.7 for a metal's p."}, "notes": ["Our DFT code projects the states on free atoms' orbitals, made orthogonal by Löwdin's method, and our own script averages over energy, so counts and shares are approximate.", "A shell's centre is the mean energy of the middle 80% of its filled states, over all its element's atoms, and its marks are the means around their 10% and 90% points. Its count includes its share of the bonds, so a formally empty shell has one too.", "In our tests against measurement (in arXiv:1505.05245 and arXiv:2007.11150), r²SCAN put the d states of Zn and Cd 1.6 to 3.2 eV too high.", "Energies are from the Fermi level, and states are counted down to −12 eV, or −17 for Zn 3d. A shell may have gaps between its marks, so its centre is a mean and needn't be a level. Weight in a distant band can pull a mark far out, and the centre too.", "Densities of states are of both spins, and are converged to about 5%, except beside narrow peaks and in dips. Those at the Fermi level are averaged over about 0.1 eV, so beside a steep edge they take in its tail.", "The empty d shell of Sr is projected on for the shares, and not for the counts.", "The d shell of Sr is wide enough to take in part of the neighbours' states, so its weight at the Fermi level can be too high.", "These states are calculated without spin–orbit coupling, which would split Pt 5d."], "caution": "Some of these results are doubtful; see the notes after them.", "values": {"filled_shells": {"Pt 5d": {"electrons_per_atom": 9.4, "centre_eV": -3.2, "lower_mark_eV": -5.2, "upper_mark_eV": -2.2}, "Zn 3d": {"electrons_per_atom": 10.0, "centre_eV": -7.45, "lower_mark_eV": -7.9, "upper_mark_eV": -7.0}}, "states_at_the_fermi_level_per_eV_per_atom": 0.45, "mean_states_per_eV_per_atom_in_ranges_from_the_fermi_level": {"−1.5 to 0 eV": 0.37, "−0.3 to 0 eV": 0.42, "0 to 0.3 eV": 0.46, "0 to 1.5 eV": 0.52}, "shares_at_the_fermi_level_percent": {"Sr 4d": 31, "Pt 5d": 7, "Zn 3d": 1, "the rest": 60}, "states_at_the_fermi_level_per_eV_per_atom_of_its_element": {"Sr 4d": 0.56, "Pt 5d": 0.13, "Zn 3d": 0.01}}, "structure": {"cell": {"a": 4.355, "c": 16.055}, "sites": [["Sr", "3a", 0, 0, 0], ["Pt", "3b", 0, 0, 0.5], ["Zn", "6c", 0, 0, 0.1971]], "relaxed_in": "r²SCAN", "starting_structure": "a calculated one from the Alexandria database"}, "ground_state": {"method": "r²SCAN", "program": "our DFT code", "energy_above_hull_meV_per_atom": 26, "magnetic_order": "none"}, "notes_on_the_results": {"notes": ["Within 1.5 eV of the Fermi level the density of states, per eV and atom and averaged over about 0.1 eV, is highest (0.72) at +1.15 eV. Within 1.5 eV of the Fermi level it is lowest (0.28) at −1.40 eV.", "The rest of the states lies in shells that aren't named, such as most elements' outer s, or in no orbital, as between the atoms. At the Fermi level it is so large that the named shells are a poor description. Most metals' empty p shells aren't projected on, so their neighbours' counts and shares take in part of that weight.", "The remaining notes are on the crystal's structure and ground state.", "The crystal lies 26 meV per atom above another structure of this formula, one built by analogy with a form of CaPtZn₂, in space group Pnma."]}, "run_times": {"this_property": ["Our DFT code, r²SCAN single point with density of states, 2 runs (4 atoms, 10×10×10 k-mesh, 18×18×18 k-mesh for the density of states): 15 to 17 s each on 16 vCPUs (Intel Xeon).", "Of these, the runs added for the analysis of the shells (methods run: r²SCAN) used 4.0 vCPU-minutes.", "Of these, the runs added for the analysis of the Fermi level (methods run: r²SCAN) used 4.5 vCPU-minutes.", "A calculation may also rest on runs that weren't added for it."]}}